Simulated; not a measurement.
{"material": "Fm-3m TiN(100) on Fm-3m Co(111)", "family": "joints between two conductors", "design": {"substrate": "Co Fm-3m", "film": "TiN", "fit": 1}, "method": "One abrupt interface between two stoichiometric slabs in vacuum, at 0 K, with the film strained to the substrate. Indices are on the axes of each space group's standard setting. Each crystal was relaxed beforehand in r²SCAN+rVV10 in VASP. The learned potential PET-MAD ranked its faces and endings, and with D3 chose the arrangement, and but for magnetic metals and some other magnets set the film's thinning and inner displacements and each slab's far face, which DFT holds as they are. r²SCAN+rVV10 in our DFT code (PAW, 480 eV, dipole correction) relaxed up to 6 Å on each side of the interface, and the same atoms of each slab alone, for up to three pairs of endings. The values are those of the pair with the highest work of separation less the cost of its two cuts, which is the potential's less what the bare slabs gain in DFT.", "check_against_measurements": {"summary": "The works were compared with published values for 30 pairs. The 6 pairs of solid elements, whose values rest on estimated surface energies, were 0.27 J/m² off (root mean square), but the 24 of a metal on a carbide, nitride or boride, mostly measured as liquid drops and then raised by 28% (the median by which the solid metals' calculated surface energies exceed their liquids' measured surface tensions), were 1.3 J/m² too high on average, and their differences hardly beat predicting none (1.15 against 1.26 J/m²). The work functions of 41 faces, nearly all of elements, were 0.31 eV off, and 0.11 eV too low on average. Works between other compounds, and the distance, are unchecked. About a fifth of the library was added after this comparison: most of its magnets, ordered alloys and semimetals, every crystal of over 24 atoms, and those with Pr, Nd or a noble gas.", "properties": {"work of separation": {"bar": "missed, with an error in a change of 1.18 J/m², against a bar of 0.45 and 1.44 for predicting no change", "least_change_taken_as_resolved": "1.45 J/m²"}, "contact potential": {"bar": "missed, with an error in a change of 0.41 eV, against a bar of 0.30 and 0.82 for predicting no change", "least_change_taken_as_resolved": "0.45 eV"}}}, "warnings": ["Nothing tests how far the two crystals would react in time, or whether this interface could be grown. Other faces, endings or oxygen contents can give very different values."], "substrate": {"formula": "Co", "space_group": "Fm-3m", "lattice_lengths_A": [3.502, 3.502, 3.502], "face": "(111)", "cells_in_the_ending": 1, "outer_planes_before_relaxing": "Co, Co at 2.0 Å", "bare_work_function_eV": 5.17}, "film": {"formula": "TiN", "space_group": "Fm-3m", "lattice_lengths_A": [4.233, 4.233, 4.233], "face": "(100)", "cells_in_the_ending": 1, "outer_planes_before_relaxing": "TiN, TiN at 2.1 Å", "on_the_relaxed_bare_face": "each element's outermost atom lies at a depth of 0.0 Å for N and 0.2 Å for Ti", "note": "The lattice lengths are the unstrained crystal's, and the bare levels the strained film's.", "bare_work_function_eV": 2.84}, "fit": "3 cells of TiN(100) on 5 of Co(111), with [001] along [1-21], in 26.6 Å² and 66 atoms; the film is strained by +1.3% and −2.5% in the plane and +0.5% along its normal", "values": {"work_of_separation_J_per_m2": 2.45, "shortest_distance_across_A": 2.04, "contact_potential_eV": -2.34}, "standard_errors": {}, "definitions": {"work_of_separation_J_per_m2": "The energy to part the interface into two relaxed slabs, with the film still strained.", "shortest_distance_across_A": "The shortest distance between an atom of the substrate and one of the film.", "contact_potential_eV": "The film's work function less the substrate's, on the bare faces that join."}, "search": ["the learned potential PET-MAD, with D3's dispersion, relaxed 32 placings, and has a work of separation of 2.63 J/m² for this one", "TiN ends, before relaxing and in one cell of its face, in TiN, TiN at 2.1 Å", "the potential has no spin, and was given Ni in place of Co", "in the search, ferromagnetic Co kept its bulk's structure throughout"], "other_endings": [], "bonding": "shortest distance across 2.04 Å (N–Co, the film's atom first); contacts within 1.17 times their covalent radii and 0.7 Å of both atoms' shortest: N–Co 7.5 per nm² at 2.04–2.05 Å, Ti–Co 18.8 per nm² at 2.36–2.67 Å", "structure": {"cell_A": [[0.0, 4.289, 0.0], [-6.191, -2.145, 0.0], [0.0, 0.0, 36.0]], "symbols": "Co Co Co Co Co Co Co Co Co Co Co Co Co Co Co Co Co Co Co Co Co Co Co Co Co Co Co Co Co Co Ti N Ti N Ti N Ti N Ti N Ti N Ti N Ti N Ti N Ti N Ti N Ti N Ti N Ti N Ti N Ti N Ti N Ti N", "substrate_atoms": 30, "positions_from_the_learned_potential_A": [[-3.71, 0.71, 6.52], [-4.95, 1.43, 8.54], [-4.95, -0.0, 10.56], [-3.71, 0.71, 12.58], [-4.95, 1.43, 14.61], [-4.95, -0.0, 16.63], [-1.24, 0.71, 6.52], [-2.48, 1.43, 8.54], [-2.48, -0.0, 10.56], [-1.24, 0.71, 12.58], [-2.48, 1.43, 14.61], [-2.48, -0.0, 16.63], [-2.48, 2.86, 6.52], [-3.71, -0.71, 8.54], [-3.71, 2.14, 10.56], [-2.48, 2.86, 12.58], [-3.71, -0.71, 14.61], [-3.71, 2.14, 16.63], [-4.95, -1.43, 6.52], [-6.19, -0.71, 8.54], [0.0, 0.0, 10.56], [-4.95, -1.43, 12.58], [-0.0, 1.43, 14.61], [0.0, 0.0, 16.63], [-0.0, 2.86, 6.52], [-1.24, 3.57, 8.54], [-1.24, 2.14, 10.56], [0.0, 2.86, 12.58], [-1.24, 3.57, 14.61], [-1.24, 2.14, 16.63], [-0.85, 1.63, 29.29], [-0.85, 3.78, 29.48], [-0.85, 3.78, 27.28], [-0.85, 1.63, 27.3], [-0.85, 1.64, 25.2], [-0.85, 3.78, 25.17], [-0.85, 3.78, 23.05], [-0.85, 1.63, 23.07], [-0.85, 1.63, 20.96], [-0.85, 3.78, 20.93], [-0.86, 3.75, 18.8], [-0.87, 1.64, 18.82], [-4.98, 1.63, 29.29], [-4.98, -0.51, 29.48], [-4.98, -0.51, 27.28], [-4.98, 1.63, 27.3], [-4.98, 1.64, 25.2], [-4.98, -0.51, 25.17], [-4.98, -0.51, 23.06], [-4.98, 1.63, 23.08], [-4.98, 1.63, 20.96], [-4.98, -0.52, 20.93], [-4.98, -0.58, 18.79], [-4.98, 1.62, 18.89], [-2.91, -0.51, 29.29], [-2.91, 1.64, 29.48], [-2.92, 1.63, 27.28], [-2.91, -0.51, 27.3], [-2.91, -0.51, 25.2], [-2.91, 1.63, 25.17], [-2.91, 1.63, 23.05], [-2.91, -0.51, 23.07], [-2.91, -0.51, 20.96], [-2.92, 1.63, 20.93], [-2.9, 1.61, 18.8], [-2.9, -0.5, 18.83]], "relaxed_positions_A": [[-3.71, 0.71, 6.52], [-4.95, 1.43, 8.54], [-4.95, 0.0, 10.56], [-3.7, 0.66, 12.57], [-4.96, 1.35, 14.49], [-4.96, -0.12, 16.32], [-1.24, 0.71, 6.52], [-2.48, 1.43, 8.54], [-2.48, 0.0, 10.56], [-1.25, 0.64, 12.59], [-2.46, 1.26, 14.73], [-2.59, -0.22, 16.87], [-2.48, 2.86, 6.52], [-3.71, -0.71, 8.54], [-3.71, 2.14, 10.56], [-2.46, 2.79, 12.59], [-3.66, -0.84, 14.55], [-3.77, 1.99, 16.5], [-4.95, -1.43, 6.52], [-6.19, -0.71, 8.54], [0.0, 0.0, 10.56], [-4.95, -1.46, 12.55], [-0.06, 1.3, 14.55], [0.05, -0.15, 16.51], [0.0, 2.86, 6.52], [-1.24, 3.57, 8.54], [-1.24, 2.14, 10.56], [-0.02, 2.81, 12.57], [-1.26, 3.4, 14.73], [-1.15, 1.92, 16.87], [-0.85, 1.76, 29.32], [-0.85, 3.91, 29.51], [-0.85, 3.91, 27.31], [-0.85, 1.76, 27.33], [-0.85, 1.76, 25.23], [-0.85, 3.91, 25.2], [-0.84, 3.91, 23.08], [-0.85, 1.76, 23.1], [-0.83, 1.78, 20.99], [-0.85, 3.92, 20.95], [-0.84, 3.94, 18.87], [-0.85, 1.81, 18.89], [-4.98, 1.76, 29.32], [-4.97, -0.38, 29.51], [-4.98, -0.38, 27.31], [-4.98, 1.76, 27.33], [-4.98, 1.76, 25.23], [-4.98, -0.38, 25.2], [-4.98, -0.38, 23.1], [-4.98, 1.76, 23.11], [-4.97, 1.78, 20.99], [-4.98, -0.36, 20.93], [-4.98, -0.37, 18.66], [-4.98, 1.81, 18.84], [-2.91, -0.38, 29.32], [-2.91, 1.77, 29.51], [-2.91, 1.76, 27.31], [-2.91, -0.38, 27.33], [-2.91, -0.38, 25.23], [-2.91, 1.76, 25.2], [-2.92, 1.77, 23.08], [-2.91, -0.38, 23.1], [-2.93, -0.36, 20.99], [-2.91, 1.78, 20.95], [-2.91, 1.79, 18.87], [-2.9, -0.33, 18.88]], "largest_force_eV_per_A": 0.055}, "run_times": ["structure search with the learned potential PET-MAD and D3 (66 atoms): 94 s on 16 vCPUs (AMD EPYC).", "r²SCAN+rVV10 relaxation of a slab in our DFT code, 3 runs (30 to 66 atoms): 31 to 793 s each on 16 vCPUs (AMD EPYC).", "r²SCAN+rVV10 single point of a slab in our DFT code, 3 runs (30 to 66 atoms): 35 to 271 s each on 16 vCPUs (AMD EPYC, Intel Xeon)."]}